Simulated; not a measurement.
{"formula": "Ba3GeTe4", "space_group": "Pmn2_1", "property": "electric field gradients and quadrupole couplings", "method": {"name": "r²SCAN+rVV10", "program": "dft", "known_error": "In our tests on 74 crystals, 83 quadrupole couplings of various elements lay typically 10% from the measured ones, and within 25% four times in five, though small ones can be far off."}, "notes": ["The gradients are for atoms at rest. Vzz is the tensor's principal value of largest size. A coupling is the size of eQVzz/h, for the isotope's tabulated quadrupole moment Q (Stone, IAEA, INDC(NDS)-0833, 2021). A site's number counts its element's sites in the structure's order.", "Spin–orbit coupling is left out, which can move the gradients at and beside Te. In our tests it moved some heavy elements' by next to nothing, and Bi's in Bi₂Se₃ by over half.", "The remaining notes are on the crystal's structure and ground state.", "The gap in r²SCAN+rVV10 is typically 20 to 30% too narrow, by our tests.", "With spin–orbit coupling a gap in r²SCAN+rVV10 is usually too narrow, so it needn't be nearer the real one than the gap without."], "structure": {"cell": {"a": 13.615, "b": 6.938, "c": 6.938}, "sites": [["Ba", "2a", 0, 0.2459, 0], ["Ba", "4b", 0.25, 0.2478, 0.4992], ["Ge", "2a", 0, 0.7897, 0.4559], ["Te", "2a", 0, 0.1851, 0.4959], ["Te", "2a", 0, 0.7506, 0.0604], ["Te", "4b", 0.2376, 0.7482, 0.4983]], "relaxed_in": "r²SCAN+rVV10", "starting_structure": "a calculated one from the Alexandria database"}, "values": {"sites": {"Ba1": {"Vzz_1e21_V_per_m2": -1.71, "asymmetry": 0.43, "Vzz_axis": "at 52° to its shortest bond (to Te)", "isotope": "137Ba", "quadrupole_coupling_size_MHz": 9.76, "highest_NQR_line_MHz": 5.03}, "Ba2": {"Vzz_1e21_V_per_m2": 1.77, "asymmetry": 0.64, "Vzz_axis": "at 42° to its shortest bond (to Te)", "isotope": "137Ba", "quadrupole_coupling_size_MHz": 10.1, "highest_NQR_line_MHz": 5.37}, "Ge": {"Vzz_1e21_V_per_m2": 10.6, "asymmetry": 0.16, "isotope": "73Ge", "quadrupole_coupling_size_MHz": 50.3, "highest_NQR_line_MHz": 8.37}, "Te1": {"Vzz_1e21_V_per_m2": 33.7, "asymmetry": 0.12}, "Te2": {"Vzz_1e21_V_per_m2": 33.7, "asymmetry": 0.12}, "Te3": {"Vzz_1e21_V_per_m2": 17.1, "asymmetry": 0.04}}}, "ground_state": {"method": "r²SCAN+rVV10", "program": "dft", "energy_above_hull_meV_per_atom": 91, "magnetic_order": "none"}, "run_times": {"this_property": ["r²SCAN+rVV10 single point with electric field gradients (16 atoms, 64 k-points): 22 s on 16 vCPUs (AMD EPYC)."]}}